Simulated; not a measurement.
{"formula": "HgCd2Se3", "space_group": "Cc", "property": "effective masses", "method": {"name": "r²SCAN+rVV10 without spin–orbit coupling or phonons, as the bare bands' conductivity masses, averaged over each edge's carriers at 300 K", "program": "The DFT code and BoltzTraP2 26.3.1"}, "notes": ["A carrier's mass is the harmonic mean over directions.", "The distance to the next band is the least at one k-point, among the states within 0.1 eV of the edge.", "A density-of-states mass gives the effective density of states at 300 K, and can lie under the conductivity mass where a band isn't parabolic.", "Spin–orbit coupling on its heavy atoms can change the masses markedly.", "The remaining notes are on the crystal's structure and ground state.", "With spin–orbit coupling a gap in r²SCAN+rVV10 is usually too narrow, so it needn't be nearer the real one than the gap without."], "caution": "Some of these results are doubtful; see the notes after them.", "values": {"electron_mass_mₑ": 0.057, "electron_masses_by_direction_mₑ": {"at 18° from the normal to the ab plane": 0.057, "across that direction": 0.058}, "electron_density_of_states_mass_mₑ": 0.051, "effective_density_of_conduction_states_at_300_K_per_cm3": 2.9e+17, "conduction_bottom_at": "Γ", "distance_to_the_next_conduction_band_eV": 1.67, "hole_mass_mₑ": 0.72, "hole_masses_by_direction_mₑ": {"at 16° from the normal to the ab plane": 0.67, "at 16° from a": 0.73, "along b": 0.78}, "hole_density_of_states_mass_mₑ": 1.8, "effective_density_of_valence_states_at_300_K_per_cm3": 6e+19, "valence_top_at": "Γ", "distance_to_the_next_valence_band_eV": 0.0}, "structure": {"cell": {"a": 7.488, "b": 12.97, "c": 7.495, "beta": 109.52}, "sites": [["Hg", "4a", 0, 0.0839, 0], ["Cd", "4a", 0.0005, 0.25, 0.5007], ["Cd", "4a", 0.4986, 0.083, 0.5007], ["Se", "4a", 0.3732, 0.4159, 0.1234], ["Se", "4a", 0.3744, 0.2486, 0.627], ["Se", "4a", 0.3773, 0.0836, 0.127]], "relaxed_in": "r²SCAN+rVV10", "starting_structure": "a calculated one from the Alexandria database"}, "ground_state": {"method": "r²SCAN+rVV10", "program": "dft", "energy_above_hull_meV_per_atom": 12, "magnetic_order": "none"}, "notes_on_the_results": {"notes": ["Two bands meet at the valence top.", "The gap of these bands, 0.43 eV, is well under HSE06's with spin–orbit coupling, 0.81, so a light band's mass is probably too light.", "The remaining notes are on the crystal's structure and ground state.", "In r²SCAN+rVV10, a gap as narrow as this crystal's is often half the real one, or less."], "on_the_method": {"known_error": "These bands' gap is far from HSE06's, which our tests don't cover, and a light band's mass can then be off by a factor of two or more."}}, "run_times": {"this_property": ["r²SCAN+rVV10 single point with band energies, 6 runs (12 atoms, 84 k-points): from 18 s (bands at 55 k-points) to 59 s (bands at 320 k-points) on 16 vCPUs (AMD EPYC), summing to 4.2 min.", "BoltzTraP2, band interpolation and Boltzmann transport (12 atoms, 5 bands, 670 irreducible k-points): 22 s on 4 vCPUs (AMD EPYC).", "Together these used 69 vCPU-minutes."]}}